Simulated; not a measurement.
{"formula": "MnSnO4", "space_group": "I-4m2", "property": "Bader charges", "method": {"name": "r²SCAN+U (U = 1.7 eV on Mn), with Bader's analysis of the density", "program": "our DFT code", "known_error": "In our tests on over 100 crystals, our DFT code's and VASP's mean charges of an element differed by 0.01 e in the median, and by about 0.3 e at most, in perchlorates, where our DFT code's match a calculation with all the electrons."}, "notes": ["Sites are numbered by element in the order of the structure's list, and are given only where an element's atoms differ by 0.05 e or more.", "A Bader charge is not an oxidation state: in a salt it's usually smaller, and in an alloy it also counts how the atoms share the space.", "Our own script averages the atoms' charges, and gives any maximum of the density on a bond between two like atoms of a non-metal or metalloid to those atoms.", "Electrons between the atoms, as in an electride, count as an atom's unless the density has a maximum there.", "The values leave out spin–orbit coupling.", "The remaining notes are on the crystal's structure and ground state.", "r²SCAN+U can choose the wrong magnetic order, or give one to a crystal that really has none."], "caution": "The crystal's structure or ground state is in some doubt; see the notes after the results.", "structure": {"cell": {"a": 3.843, "c": 9.793}, "sites": [["Mn", "2a", 0, 0, 0], ["Sn", "2c", 0, 0.5, 0.25], ["O", "4e", 0, 0, 0.1922], ["O", "4f", 0, 0.5, 0.0362]], "relaxed_in": "r²SCAN+U (U = 1.7 eV on Mn)", "starting_structure": "a calculated one from the Alexandria database"}, "values": {"mean_charges_e": {"Mn": 2.04, "Sn": 2.64, "O": -1.17}, "charges_of_unlike_sites_e": {"O1": -1.22, "O2": -1.12}, "mean_basin_volumes_Å3": {"Mn": 7.0, "Sn": 10.1, "O": 13.8}}, "ground_state": {"method": "r²SCAN+U", "program": "our DFT code", "energy_above_hull_meV_per_atom": 147, "magnetic_order": "ferromagnetic", "kind_of_order_is_decided_in_this_method": false}, "notes_on_the_results": {"notes": ["The remaining notes are on the crystal's structure and ground state.", "The crystal lies 147 meV per atom above another structure of this formula, one from our own calculations in space group Pbcn.", "The magnetic order is undecided, since the lowest states are too close to rank with confidence.", "The crystal comes out as a metal with its U, which suits insulators: a U favours moments, and an order of charges or orbitals that would open a gap can be missed."]}, "run_times": {"this_property": ["Our DFT code, r²SCAN+U single point with Bader charges (6 atoms, 2,304 k-points, spin-polarised): 2.2 min on 4 vCPUs (Intel Xeon)."]}}